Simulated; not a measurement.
{"formula": "AgAu5Al", "space_group": "P4/mmm", "property": "Bader charges", "method": {"name": "r²SCAN, with Bader's analysis of the density", "program": "our DFT code", "known_error": "In our tests on over 100 crystals, our DFT code's and VASP's mean charges of an element differed by 0.01 e in the median, and by about 0.3 e at most, in perchlorates, where our DFT code's match a calculation with all the electrons."}, "notes": ["Sites are numbered by element in the order of the structure's list, and are given only where an element's atoms differ by 0.05 e or more.", "A Bader charge is not an oxidation state: in a salt it's usually smaller, and in an alloy it also counts how the atoms share the space.", "Our own script averages the atoms' charges, and gives any maximum of the density on a bond between two like atoms of a non-metal or metalloid to those atoms.", "Electrons between the atoms, as in an electride, count as an atom's unless the density has a maximum there.", "The values leave out spin–orbit coupling."], "values": {"mean_charges_e": {"Ag": 0.29, "Au": -0.48, "Al": 2.11}, "charges_of_unlike_sites_e": {"Au1": -0.15, "Au2": -0.56}, "mean_basin_volumes_Å3": {"Ag": 15.6, "Au": 20.8, "Al": 5.3}}, "structure": {"cell": {"a": 4.182, "c": 7.15}, "sites": [["Ag", "1a", 0, 0, 0], ["Au", "1c", 0.5, 0.5, 0], ["Au", "4i", 0, 0.5, 0.287], ["Al", "1d", 0.5, 0.5, 0.5]], "relaxed_in": "r²SCAN", "starting_structure": "a calculated one from the Alexandria database"}, "ground_state": {"method": "r²SCAN", "program": "our DFT code", "energy_above_hull_meV_per_atom": 2, "magnetic_order": "none"}, "run_times": {"this_property": ["Our DFT code, r²SCAN single point with Bader charges (7 atoms, 720 k-points): 25 s on 4 vCPUs (AMD EPYC)."]}}